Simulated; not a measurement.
{"formula": "WOF4", "space_group": "P-1", "property": "relaxed structure and ground state", "method": {"name": "PBE+D3", "program": "dft", "in_general": "The crystal is relaxed with density functional theory in a plane-wave PAW code, using PBE+D3, with spin. That is PBE, a GGA functional, with the D3(BJ) correction for dispersion forces. DFT starts from a learned potential's guess (PET-MAD or PET-OMat) where that lies near the starting structure, and from the starting structure too where the guess goes far. A few collinear magnetic orders are tried wherever a moment survives, and the relaxation keeps the starting symmetry unless such an order lowers it. All this is at 0 K, for perfectly ordered crystals, without zero-point energy, spin–orbit coupling or a Hubbard U.", "caveats": ["The real crystal has rings of four W joined through F, with O and F mixed on outer sites. This is an ordered model of it, in P-1."]}, "caution": "Some of these results are doubtful; see the notes after them.", "structure": {"cell": {"a": 5.214, "b": 8.778, "c": 8.803, "alpha": 112.17, "beta": 92.87, "gamma": 93.17}, "sites": [["W", "2i", 0.023, 0.1948, 0.2779], ["W", "2i", 0.2713, 0.7222, 0.2454], ["O", "2i", 0.139, 0.1679, 0.0951], ["O", "2i", 0.3802, 0.5365, 0.2149], ["F", "2i", 0.0703, 0.3363, 0.8398], ["F", "2i", 0.1103, 0.6019, 0.6698], ["F", "2i", 0.1349, 0.7727, 0.4581], ["F", "2i", 0.1122, 0.9914, 0.2975], ["F", "2i", 0.3088, 0.2953, 0.4238], ["F", "2i", 0.3086, 0.9069, 0.7839], ["F", "2i", 0.3523, 0.7492, 0.0546], ["F", "2i", 0.4479, 0.1344, 0.6396]], "relaxed_in": "PBE+D3", "starting_structure": "a guess, made by exchanging O and F in an entry of the Crystallography Open Database", "before_relaxation": {"space_group": "P-1", "cell": {"a": 5.15, "b": 8.676, "c": 8.676, "alpha": 112.42, "beta": 93, "gamma": 93}, "sites": [["W", "2i", 0, 0.2059, 0.2941], ["W", "2i", 0.2649, 0.7368, 0.2368], ["O", "2i", 0.1081, 0.1684, 0.1078], ["O", "2i", 0.3448, 0.5554, 0.228], ["F", "2i", 0.0782, 0.3331, 0.8331], ["F", "2i", 0.1081, 0.6078, 0.6684], ["F", "2i", 0.1285, 0.7816, 0.4734], ["F", "2i", 0.1285, 0.9734, 0.2816], ["F", "2i", 0.3103, 0.2844, 0.4224], ["F", "2i", 0.3103, 0.9224, 0.7844], ["F", "2i", 0.3448, 0.728, 0.0554], ["F", "2i", 0.4419, 0.1355, 0.6355]]}}, "values": {"volume_Å3_per_atom": 15.48, "density_g_per_cm3": 4.93, "formation_energy_eV_per_atom": -2.577, "band_gap_eV": 4.49, "least_direct_gap_eV": 4.49, "magnetic_order": "none"}, "notes_on_the_results": {"notes": ["Relaxed WOF₄: space group P-1, 24 atoms in the primitive cell, 15.48 Å³ per atom, 4.93 g/cm³", "Neighbours: W1 and W2 have 1 O at 1.68 to 1.69 Å and 5 F (4 at 1.85 to 1.94 and 1 at 2.42 to 2.43 Å) [WOF₅ octahedron, uneven bonds, angles 77 to 102°]. O1 and O2 have 1 W at 1.68 to 1.69 Å. F1, F2, F5, F6, F7 and F8 have 1 W at 1.85 to 1.86 Å. F3 and F4 have 2 W (1 at 1.94 and 1 at 2.42 to 2.43 Å) (163 to 174° apart).", "The strongest bonds, judged by their lengths, form separate W₄O₄F₁₆ groups, and the shortest contact between those is F–F at 2.79 Å.", "DFT ends in this structure both from the starting structure and from a learned potential's guess.", "Formation energy: −2.577 eV per atom, from bcc W (space group Im-3m), O₂ molecules and F₂ molecules.", "D3's coefficients for W aren't steady in this crystal. As its lengths go from 85% to 102%, their change moves D3's energy by 24 meV per atom, by the program s-dftd3. In our tests of HSE06+D3, crystals in which it moved by over 8 meV per atom typically came out 2% larger in volume than in r²SCAN+rVV10, and others 3% smaller. So this cell and its energy may be false.", "Magnetism: no moments survive from a start with parallel spins.", "Band gap (PBE+D3): 4.49 eV, direct, at the zone-boundary point k = (0.5, −0.5, 0.5). The conduction bands are as low at a point near k = (0.36, −0.33, 0.24), to within 0.01 eV. Here k is in the reciprocal axes of the conventional cell."], "on_the_method": {"caveats": ["D3's coefficients for W aren't steady in this crystal. As its lengths go from 85% to 102%, their change moves D3's energy by 24 meV per atom, by the program s-dftd3. In our tests of HSE06+D3, crystals in which it moved by over 8 meV per atom typically came out 2% larger in volume than in r²SCAN+rVV10, and others 3% smaller. So this cell and its energy may be false.", "D3's coefficients change steeply with this crystal's size, which may have given it a false cell, energy, modulus or magnetic order."]}}, "run_times": {"this_calculation": ["The learned potential PET-MAD, first guess at the structure, which DFT may not use (24 atoms): 15 s on 4 vCPUs (AMD EPYC).", "PBE+D3 single point, 2 runs (24 atoms, 36 k-points, spin-polarised): 11 to 12 s each on 16 vCPUs (AMD EPYC).", "PBE+D3 relaxation, 4 runs (24 atoms): from 11 s (16 k-points, 4 steps) to 14 s (120 k-points, 2 steps) on 16 vCPUs (AMD EPYC), summing to 52 s.", "PBE+D3 single point with band energies, 2 runs (24 atoms, 36 k-points): 12 s (bands at 68 k-points) and 29 s (bands at 114 k-points) on 16 vCPUs.", "s-dftd3, D3 dispersion energies at several volumes (24 atoms): 1 s on 4 vCPUs (AMD EPYC).", "Together these used 32 vCPU-minutes."]}}